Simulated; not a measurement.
{"step": "Cu(acac)* + H* → Cu* + Hacac*", "abbreviations": {"Hacac": "acetylacetone (enol), C5H8O2", "acac": "acetylacetonate, C5H7O2"}, "face": "θ-CuAl₂(101)", "about": "Part of a network of reactions for the thermal atomic layer deposition of CuAl2 on itself. The slab was cut from the crystal at rev-vdW-DF2's lattice (a = 6.044, c = 4.870 Å), and is 6.3 Å thick, with its lowest 42% of atoms held and Al and Cu outermost. In rev-vdW-DF2 its surface energy is 20% above that of the lowest face that was tried, (001), at chemical potentials midway between those of the film's equilibria with its two neighbouring solids. In rev-vdW-DF2's tests of this slab with Cl, CO and an adatom, a finer k-mesh than the energies' moved an energy of adsorption by up to 0.03 eV (2.5%), a wider cell (where the site was the same) by 0.01 eV (1.1%), and more held layers by 0.11 eV (10.4%), where the percentages are of those energies' mean size. By rev-vdW-DF2's static energies this ending would take up more Al even at the film's Al-poor limit, so a lone fragment here binds to a face that would probably be partly covered. The film is taken to be this form of the crystal, though it may grow in another, or be amorphous.", "method": "Plane-wave PAW DFT in our DFT code. rev-vdW-DF2 made the structures and vibrations, from starts that learned potentials proposed, and r²SCAN+rVV10, optB88-vdW and RPBE are single points on those structures. optB88-vdW is close kin to rev-vdW-DF2, so their agreement shows little, and RPBE has no dispersion, so it binds large fragments too weakly. A star marks what is adsorbed. Each fragment is alone in its cell on a clean face, where a film that grows is crowded and rough. Energies are electronic, with no zero-point energy unless they say so. The slab is Al48Cu24, with its lowest 30 atoms held, in a cell of 1.41 nm² by 25 Å, with a dipole correction. Its k-mesh is 2×2 shifted for structures and 3×3 shifted for energies, which are extrapolated from a Gaussian smearing of 0.2 eV. Each energy had a search for lower electronic states. rev-vdW-DF2's also tested for a magnet, and the other methods have spin only where it found one. Wavenumbers are with the slab held still, so by the reduced mass the stretch of a bond to one of its atoms is too low, by up to about half where that atom is much the lighter. Reactants and products are each at their lowest found, and apart, from runs that aren't among those timed here. Atoms count as bonded within 1.22 times the sum of their covalent radii plus 0.1 Å, and hollows of different stacking aren't told apart.", "search": "The learned potential PET-MAD began 32 scans, and refined the lowest, which it also tried at 24 other places. Another learned potential climbed from 32 copies of the lowest tops. DFT tried 2 of the lowest paths, and a lower one may exist. Moves between sites and conformers are taken to be faster than the step. One calculator jumped between all these structures, which is the likely cause of any warning on its trajectory's energy.", "known_errors": ["Against 15 barriers of small molecules on Ru, Rh, Ir and NiAl, derived from measurements (three are those of functionals that match molecular beams, one of them RPBE), the mean absolute error was 0.41 eV (46% of the mean size) in rev-vdW-DF2, 0.50 (55%) in r²SCAN+rVV10, 0.35 (39%) in optB88-vdW and 0.16 (18%) in RPBE. On average rev-vdW-DF2 put the 7 from the gas 0.56 eV (77%) too low, the 5 splittings on the surface 0.29 eV (31%) too low and the 3 recombinations 0.28 eV (22%) too high. In rev-vdW-DF2, 29 differences between them of over 0.2 eV (0.87 on average) were 58% off, and 86% had the right sign. So rev-vdW-DF2 missed our pass mark (0.2 eV and 25%, with differences under 50% off and 85% right in sign). RPBE met it. Trends between faces are barely tested. No measured case had a halogen, a precursor or a large ligand, or was on Mo or a silicide.", "In all 26 whole reactions that were checked against tabulated enthalpies (of metal halides, carbonyls and RuO₄), all four methods put the way from the gaseous precursor to the film too far uphill, by a mean 1.6 to 1.9 eV a molecule (47% to 57% of the mean size). Their spread doesn't show this error, and how it's shared among the steps is unknown.", "A random 162 steps were searched again on PET-MAD alone, about three times as hard and from another seed. In rev-vdW-DF2 its top was over 0.1 eV lower (about 14% of a typical barrier) in 24, and that much higher in 11. Only 10 of the lower ones were converged saddles that lead to the products, and those were at most 0.5 eV lower.", "As a test of the program alone, VASP made r²SCAN+rVV10 single points on the same structures for 1099 steps of smaller fragments without spin. Its barriers differed from our DFT code's by a mean 0.004 eV (0.6% of their mean size), and by at most 0.03."], "outcome": "The top is a saddle that was converged on DFT's forces, with a negative curvature along its mode. DFT relaxations from its two sides gave the structures before and after it. Those could stop at 0.05 eV/Å, so either may be a shelf and no true minimum. The Cu–O distance is already 2.34 Å in the minimum before this saddle, which is past what counts as a bond. ", "top_above_the_reactants_eV": {"r²SCAN+rVV10": 2.01, "optB88-vdW": 1.66, "RPBE": 1.42}, "reaction_energy_eV": {"rev-vdW-DF2": 0.75, "r²SCAN+rVV10": 0.93, "optB88-vdW": 0.75, "RPBE": 1.11, "range": "0.36 eV, 41% of their mean size (0.18 eV without RPBE)", "signs": "agree"}, "rates": {"about": "By transition-state theory, at kT/h over the highest in free energy of the top and the two sides, with no tunnelling, diffusion or count of equivalent paths. Where two fragments meet, a constant is per site, and is to be multiplied by both coverages. The adsorbate's atoms vibrate harmonically on a rigid slab, with imaginary modes and those under 50 cm⁻¹ raised to that, which understates the entropy of what is loosely bound.", "°C": [200, 300, 400], "forward": {"rev-vdW-DF2_zero_point_change_to_the_top_eV": -0.06, "rev-vdW-DF2_prefactor_over_the_top_at_300_°C_per_s": "4.3e+12", "log10_rate_constant_per_s": {"rev-vdW-DF2": [-4.3, -1.3, 0.8], "r²SCAN+rVV10": [-8.2, -4.5, -1.9], "optB88-vdW": [-4.5, -1.4, 0.7], "RPBE": [-1.9, 0.7, 2.5], "range": [6.3, 5.2, 4.4], "range_without_RPBE": [3.9, 3.2, 2.7]}}, "backward": {"rev-vdW-DF2_zero_point_change_to_the_top_eV": -0.13, "rev-vdW-DF2_prefactor_over_the_top_at_300_°C_per_s": "3.6e+13", "log10_rate_constant_per_s": {"rev-vdW-DF2": [5.5, 6.9, 7.9], "r²SCAN+rVV10": [3.4, 5.2, 6.5], "optB88-vdW": [5.3, 6.7, 7.8], "RPBE": [11.6, 12.0, 12.3], "range": [8.2, 6.8, 5.8], "range_without_RPBE": [2.1, 1.7, 1.4]}}}, "in_rev-vdW-DF2": {"apart": {"Cu(acac)*": "Cu to 5 Al and 1 Cu; O to 1 Al (×2)", "H*": "H to 1 Al and 1 Cu", "Cu*": "Cu to 5 Al and 1 Cu", "Hacac*": "O to 2 Al; C to 1 Al; O to 1 Al"}, "along_the_path": {"before": {"eV_against_the_top_on_the_structures_mesh": -1.29, "parting_Cu1–O15_Å": 2.34, "forming_O7–H16_Å": 2.76, "bonded": "Cu to 4 Al and 1 Cu; O to 1 Al (×2); H to 1 Al and 1 Cu"}, "top": {"eV_against_the_top_on_the_structures_mesh": 0.0, "parting_Cu1–O15_Å": 3.48, "forming_O7–H16_Å": 1.15, "bonded": "Cu to 5 Al and 1 Cu; O to 1 Al (×2)"}, "after": {"eV_against_the_top_on_the_structures_mesh": -0.36, "parting_Cu1–O15_Å": 3.24, "forming_O7–H16_Å": 1.01, "bonded": "Cu to 5 Al and 1 Cu; O to 1 Al"}}, "at_the_top": {"bonds_to_the_slab_Å": {"Cu1–Al(s)": [2.38, 2.5, 2.53, 2.6, 2.62], "Cu1–Cu(s)": [2.56], "O7–Al(s)": [1.98], "O15–Al(s)": [1.83]}, "own_bonds_Å": {"C2–C6": 1.48, "C6–O7": 1.36, "C6–C8": 1.38, "C8–C10": 1.41, "C10–C11": 1.49, "C10–O15": 1.29, "O7–H16": 1.15}, "bader_charge_e": -1.85, "bader_charges_e": {"Cu1": -1.11, "C2": 0.02, "C6": 0.52, "O7": -1.23, "C8": -0.01, "C10": 0.73, "C11": 0.02, "O15": -1.31}, "work_function_eV": {"clean": 4.6, "with_it": 3.54}, "d_band_centre_of_the_bonded_atoms_when_clean_eV": -3.3, "largest_move_of_a_slab_atom_Å": 1.17, "wavenumbers_cm-1": "758i 42 56 62 115 121 125 139 149 161 168 208 223 237 268 399 434 482 527 605 648 751 798 889 932 991 996 1005 1010 1131 1193 1314 1336 1351 1365 1390 1399 1416 1420 1454 1554 2886 2924 2943 2991 3045 3050 3110", "structure_Å": "Cu1 0.00 0.00 0.23; C2 4.27 2.62 3.15; H3 4.72 3.50 2.66; H4 4.69 1.73 2.63; H5 4.56 2.58 4.21; C6 2.80 2.62 2.99; O7 2.38 2.67 1.70; C8 1.88 2.53 4.02; H9 2.28 2.52 5.03; C10 0.48 2.47 3.86; C11 -0.43 2.41 5.05; H12 -1.17 3.21 4.98; H13 0.12 2.49 6.00; H14 -0.98 1.46 5.03; O15 -0.10 2.44 2.71; H16 2.95 2.02 0.95; Al(s) 0.54 0.52 -2.02; Al(s) -1.52 1.88 -0.70; Al(s) 1.52 -1.94 -0.65; Cu(s) 2.49 0.40 -0.21; Al(s) 0.55 2.35 1.00; Al(s) -1.98 -1.51 0.04"}}, "notes_on_the_results": {"doubts": ["The top moves an atom of the slab by 1.17 Å, so it doesn't simply lie on the face as that was cut."]}, "run_times": ["a search for a fragment's poses with the learned potential PET-MAD (87 atoms): 813 s on 16 vCPUs (AMD EPYC).", "a search for a step's saddles with the learned potential PET-MAD (88 atoms): 1,601 s on 16 vCPUs (AMD EPYC).", "rev-vdW-DF2 search for a saddle and its ends in our DFT code, with the learned potential PET-MAD choosing the steps, 2 runs (88 atoms): 229 to 1,729 s each on 16 vCPUs (AMD EPYC, Intel Xeon).", "rev-vdW-DF2 relaxation of a slab in our DFT code (72 atoms): 53 s on 16 vCPUs (Intel Xeon).", "rev-vdW-DF2 single point on a slab in our DFT code, with a search for lower electronic states, 3 runs (72 to 88 atoms): 18 to 367 s each on 16 vCPUs (AMD EPYC, Intel Xeon).", "r²SCAN+rVV10 single point on a slab in our DFT code, with a search for lower electronic states, 2 runs (72 to 88 atoms): 279 to 322 s each on 16 vCPUs (Intel Xeon).", "optB88-vdW single point on a slab in our DFT code, with a search for lower electronic states, 2 runs (72 to 88 atoms): 32 to 47 s each on 16 vCPUs (AMD EPYC, Intel Xeon).", "RPBE single point on a slab in our DFT code, with a search for lower electronic states, 2 runs (72 to 88 atoms): 27 to 57 s each on 16 vCPUs (AMD EPYC).", "searches for saddles and their ends with a learned potential, and not DFT (88 atoms): 40 s on one shared H100.", "rev-vdW-DF2 force constants of an adsorbate by finite differences in our DFT code, 3 runs (88 atoms): 478 to 682 s each on 16 vCPUs (AMD EPYC)."]}